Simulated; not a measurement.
{"formula": "Ag2MnCr2Se6", "space_group": "C2/m", "property": "altermagnetism and spin splitting", "method": {"name": "r²SCAN", "program": "dft", "known_error": "Its classing of a given order agreed with a second analysis for all 137 antiferromagnets in our tests, so it is as sure as the calculated order and structure."}, "notes": ["The remaining notes are on the crystal's structure and ground state.", "r²SCAN can choose the wrong magnetic order, or give one to a crystal that really has none."], "caution": "The crystal's structure or ground state is in some doubt; see the notes after the results.", "structure": {"cell": {"a": 6.359, "b": 11.011, "c": 6.921, "beta": 77.66}, "sites": [["Ag", "4g", 0, 0.1407, 0], ["Mn", "2c", 0, 0, 0.5], ["Cr", "4h", 0, 0.3322, 0.5], ["Se", "4i", 0.2812, 0, 0.7033], ["Se", "8j", 0.2113, 0.1667, 0.2934]], "relaxed_in": "r²SCAN", "starting_structure": "a calculated one from the Alexandria database"}, "values": {"is_altermagnet": false, "largest_spin_moment_within_a_sphere_μB": 3.43}, "ground_state": {"method": "r²SCAN", "program": "dft", "energy_above_hull_meV_per_atom": 31, "magnetic_order": "antiferromagnetic"}, "notes_on_the_results": {"notes": ["In the calculated order, spins are parallel out to 6.36 Å, and opposed in all of the Cr–Cr pairs at 6.92 Å and in all of the Mn–Mn pairs at 6.92 Å. The real crystal's pattern can be another.", "It isn't an altermagnet, since a translation takes one spin's atoms to the other's, which makes the two spins' bands the same at every k-point. None of the orders that were searched is one.", "The remaining notes are on the crystal's structure and ground state.", "The crystal's relaxation moved far from the starting structure.", "Calculated moments can open a gap as narrow as this crystal's in one that is really a metal, as r²SCAN's do in TaSe₂, though a real gap may also be wider."]}}